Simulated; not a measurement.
{"formula": "Er2MgSe4", "space_group": "Fd-3m", "property": "point defect", "of": {"defect": "interstitial Er"}, "method": {"name": "DD-RSH-CAM supercell at one k-point, with the atoms held where r²SCAN+rVV10 left them after a search in PBEsol, and corrected for its size, with the 4f electrons of Er held in the core, as many as Er³⁺ has", "program": "VASP 6.6.1, with our DFT code for the band gap and the permittivities, and pydefect 0.10.1 for the correction", "known_error": "This sort of defect wasn't checked systematically, but donors' levels deeper than 0.1 eV were 0.4 eV from measured ones on average, and anion vacancies' 0.2 eV; any level at which the 4f shell of Er gains or loses an electron is missing, and so is any charge that needs one."}, "notes": ["Charges from +3 to +1 were calculated, in a supercell of 56 atoms whose images lie 11.5 Å apart. There, at one mean-value k-point, away from Γ, VASP relaxed eleven defect structures with PBEsol, and then, with r²SCAN+rVV10, the best at each charge that the defect held. A relaxation stops, often at its first step in the second functional, once it is predicted to gain under 4 meV more in the first or 8 meV in the second, and that gain is counted. One that runs out of steps may have up to 50 meV left. The size correction (after Kumagai and Oba) uses a static permittivity of 12.3.", "A shallow level's depth isn't the hybrid's own, since the model takes its mass and permittivity from the study in r²SCAN.", "The remaining notes are on the crystal's structure and ground state.", "Er is calculated as trivalent, with its 4f electrons held in the core, so their moment and levels are left out. Its PAW file is pslibrary's, regenerated with an added f projector that was set by agreement with VASP.", "The gap in r²SCAN+rVV10 is typically 20 to 30% too narrow, by our tests."], "caution": "Some of these results are doubtful; see the notes after them.", "values": {"host_band_gap_eV": 2.63, "stable_charges": [3, 2, 1, 0], "further_charges_may_be_stable": true, "transition_levels": [{"charges": "+3/+2", "above_valence_band_eV": 1.98, "below_conduction_band_eV": 0.65}, {"charges": "+2/+1", "above_valence_band_eV": 2.32, "below_conduction_band_eV": 0.31}, {"charges": "+1/0", "above_valence_band_eV": 2.6, "below_conduction_band_eV": 0.03, "kind": "shallow donor"}]}, "structure": {"origin_choice": 2, "cell": {"a": 11.488}, "sites": [["Er", "16c", 0, 0, 0], ["Mg", "8b", 0.375, 0.375, 0.375], ["Se", "32e", 0.2452, 0.2452, 0.2452]], "relaxed_in": "r²SCAN+rVV10", "starting_structure": "a calculated one from the Materials Project"}, "ground_state": {"method": "r²SCAN+rVV10", "program": "our DFT code", "energy_above_hull_meV_per_atom": 4, "magnetic_order_without_4f_moments": "none"}, "notes_on_the_results": {"notes": ["VASP then ran DD-RSH-CAM on three of the defect's structures and on the perfect cell, with the atoms held. Those are the states that were stable in r²SCAN or might become so, and the hybrid hasn't tested any other charge. The valence-band top is the perfect cell's highest level, moved by r²SCAN's step from its k-point to the true top, and the gap of 2.6 eV is DD-RSH-CAM's by our DFT code. The 4f electrons of Er are held in the core, so any band edge, level or trapping that they would bring is left out. DD-RSH-CAM's share of exact exchange falls from 100% at short range to 18% at long range, which is the inverse of the crystal's electronic permittivity, and is half way between at 0.4 Å.", "As the Fermi level rises through the gap, the defect's charge goes from +3 to +2, then +1, then 0. (+3/+2) lies 1.98 eV above the valence-band top and 0.65 eV below the conduction-band bottom. (+2/+1) lies 2.32 eV above the valence-band top and 0.31 eV below the conduction-band bottom. (+1/0) is shallow: no supercell had that charge, and a hydrogen-like model with a calculated band mass of 0.38 free-electron masses binds it by roughly 0.034 eV. No negative state was found to be stable in the gap.", "Counting from the valence-band top, the study from r²SCAN+rVV10's energies, in HSE06's gap of 2.2 eV, has (+3/+2) at 1.62 eV; (+2/+1) at 2.07 eV; (+1/0) shallow, about 0.034 eV from the conduction-band bottom by a hydrogen-like model. That puts (+3/+2) 0.56 eV and (+2/+1) 0.12 eV below HSE06's conduction-band bottom.", "At a charge of +3, it has 6 Se at 2.71 to 3.02 Å and 1 Mg at 3.21 Å, and one Mg atom has moved 2.1 Å away from it. At a charge of +2, with one unpaired electron, it has 6 Se at 2.74 to 3.00 Å and 1 Mg at 3.14 Å, and one Mg atom has moved 2.1 Å away from it. At a charge of +1, it has 6 Se at 2.87 Å and 2 Mg at 2.94 Å.", "No run was made at a charge of 0, so a deeper state there isn't ruled out. No run was made at a negative charge, since the search stops where PBEsol shows no level of the defect's own for more electrons, so such a state isn't ruled out.", "Each charge's spin was chosen at a k-point that splits degenerate levels, and in PBEsol unless another came close there, so a higher one may be the true one. Only its likeliest places were calculated, so a lower one may have been missed. At a charge of +3 and +2 it has pushed one Mg so far that it may have taken that atom's site, and left that atom as the interstitial. The two may then cost less apart. Only the nearest neighbours are listed, so longer bonds may be left out.", "In r²SCAN another spin lay about as low at a charge of +1. The hybrid wasn't run with that spin, so such a charge may be more stable than it seems here.", "The remaining notes are on the crystal's structure and ground state.", "Learned potentials relaxed some other structures of this formula and put them higher, and DFT didn't calculate them, so one may still be lower."]}, "run_times": {"this_property": ["Our DFT code, r²SCAN DFPT permittivity and Born charges with their ground state (14 atoms, 4×4×4 k-mesh, 6×6×6 k-mesh for the field's response in a reduced basis): 3.5 min on 16 vCPUs (AMD EPYC).", "Our DFT code, RPA@r²SCAN dielectric matrix at one q-point with its ground state (14 atoms, 1 k-point, 1,581 empty bands, 150 eV screening cutoff): 37 s on 16 vCPUs (Intel Xeon).", "Our DFT code, DD-RSH-CAM single point (14 atoms, 3×3×3 k-mesh): 47 s on 16 vCPUs (Intel Xeon).", "Our DFT code, r²SCAN single point, 2 runs (14 atoms): 7 s (3×3×3 k-mesh) and 19 s (5×5×5 k-mesh) on 4 vCPUs.", "Our DFT code, r²SCAN single point with band energies, 3 runs (14 atoms): from 10 s (3×3×3 k-mesh, bands at 2 k-points) to 14 s (3×3×3 k-mesh, bands at 22 k-points) on 4 vCPUs, summing to 36 s.", "Our DFT code, HSE06 single point (14 atoms, 3×3×3 k-mesh): 22 s on 16 vCPUs (AMD EPYC).", "Our DFT code, r²SCAN DFPT Γ-point phonons, permittivity and Born charges with their ground state (14 atoms, 4×4×4 k-mesh, 6×6×6 k-mesh for the field's response in a reduced basis): 4.2 min on 16 vCPUs (AMD EPYC).", "pydefect, finite-size charge corrections, 19 runs: 2 to 3 s each on 4 vCPUs, summing to 39 s.", "Its runs, timed or not, include those on the perfect crystal, and the semilocal search for the defect's structures."]}}